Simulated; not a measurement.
{"formula": "Sc3MgC4", "space_group": "Immm", "property": "optical response and colour of a metal", "method": {"name": "r²SCAN", "program": "dft", "known_error": "In our tests on 21 metals, its reflectance near 633 nm missed the measured one by 4 percentage points in the median, but by 19 to 28 in copper, TiN and AuAl₂, and in an earlier test by 38 in VN."}, "notes": ["The spectrum is that of independent particles, without local fields or spin–orbit coupling. The free electrons' damping isn't calculated, but taken as 0.1 eV. The transitions between bands are smeared by 0.1 eV, and their lifetimes, which would smooth peaks and dips, are left out.", "A reflectance is a flat surface's at normal incidence, and the colour is that of its mirror reflection in daylight. They and ε are means over polarisations. The film is free-standing and has that mean ε, and the sunlight is AM1.5G. The sphere is far smaller than the wavelength, and a value for a range is a mean over photon energy.", "The lowest plasmon is taken as the first energy at which ε₁ rises through zero with an ε₂ under 2, or under 5 if that zero is sharp. The strongest peak of energy loss can lie far higher. Over 8 eV ε₁ often grazes zero, so the plasmon can be many eV wide, and another zero could have counted. Its energy hasn't been tested against measurement."], "structure": {"cell": {"a": 3.394, "b": 4.606, "c": 12.4}, "sites": [["Sc", "2a", 0, 0, 0], ["Sc", "4j", 0.5, 0, 0.3105], ["Mg", "2c", 0.5, 0.5, 0], ["C", "8l", 0, 0.3463, 0.3682]], "relaxed_in": "r²SCAN", "starting_structure": "a calculated one from the Alexandria database"}, "values": {"unscreened_plasma_energy_of_free_electrons_eV": 2.97, "least_unscreened_plasma_energy_over_polarisations_eV": 2.31, "polarisation_of_plasmon_and_onset": "along a", "lowest_plasmon_eV": 12.33, "interband_onset_eV": null, "reflectance_percent": {"450 nm": 34, "550 nm": 42, "633 nm": 42, "650 nm": 44}, "permittivity_at_633_nm": {"ε1": 1.2, "ε2": 11}, "interband_ε2": {"0.5 eV": 36, "0.75 eV": 30, "1 eV": 20, "1.25 eV": 14, "1.5 eV": 14, "2 eV": 11, "3 eV": 7.1, "5 eV": 9.0}, "colour_CIELAB": {"L*": 71, "a*": -3, "b*": 8, "C*": 9}, "sunlight_absorbed_by_an_opaque_piece_percent": 53, "daylight_through_a_10_nm_film_percent": 39, "width_of_hyperbolic_range_eV": 0.0, "absorption_of_a_small_sphere_in_water_um2_per_um3": {"400 to 700 nm": 23, "700 to 1350 nm": 8.7}, "mean_interband_ε2_from_800_to_2500_nm": 22}, "ground_state": {"method": "r²SCAN", "program": "dft", "energy_above_hull_meV_per_atom": 30, "magnetic_order": "none"}, "notes_on_the_results": {"notes": ["The free electrons' plasma energy is 2.97 eV (3.9 along a, 2.3 along b and 2.4 along c). The plasmon is given for light polarised along a, where the crystal conducts best. That polarisation's ε₁ first rises through zero at 1.15 eV, but with an ε₂ of 5.7 that is too damped to count as a plasmon. The lowest zero that is sharp, or has little loss, is the plasmon at 12.33 eV. By axis, the lowest plasmons are: none under 8 eV (a zero at 1.15 eV is too damped) along a, 7.74 eV (a zero at 0.36 eV is too damped) along b and none under 8 eV (a zero at 1.17 eV is too damped) along c.", "Up to 8 eV, the mean ε₂ of the transitions between bands has a local peak of 9.0 at 5.0 eV. For light polarised along a, the ε₂ of the transitions between bands is already over 1 at 0.3 eV, the lowest energy that is looked at, so no onset is given. A clear window, in which it stays under 1 just above the plasmon, is looked for only where the plasmon lies under 5 eV.", "At 633 nm, by axis, ε is −0.94 + 8.2i along a, 1.1 + 9.9i along b and 3.3 + 15i along c. Depending on the polarisation, it reflects 41% along a, 40% along b and 46% along c, a contrast of 6 points.", "Between 0.5 and 5 eV, a small sphere of it in water absorbs with its most prominent peak at 3.28 eV, where its cross-section for each volume is 38 μm² per μm³ and ε is −1.9 + 5.1i for the polarisation that absorbs most. The sphere's plasmon needs ε₁ near −3.5 and a small ε₂.", "From 2.17 eV to 3.52 eV, ε₁ is negative for one polarisation and positive for another, and that is the widest of several such stretches. But to count as hyperbolic it has to be larger in size than ε₂ in both, and no such range is 0.05 eV wide. Within that stretch it comes nearest at 3.24 eV, where ε is 2.4 + 4.9i along a, 3.0 + 5.4i along b and −2.3 + 5.6i along c."]}, "run_times": {"this_property": ["r²SCAN single point with independent-particle optics (8 atoms, 640 k-points, 320-point k-mesh for the optics, 77 bands, k·p interpolation between the k-points): 56 s on 4 vCPUs (AMD EPYC)."]}}